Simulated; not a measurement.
{"formula": "Ra3CaU2O9", "space_group": "P-3m1", "property": "magnetic ground state among collinear orders", "method": {"name": "r²SCAN+U (U = 1 eV on uranium)", "program": "dft", "known_error": "On oxides and halides of Ce and uranium we have tested it on only two measured magnets, which are too few to give its error."}, "notes": ["The moments are spins alone, and a site's is that within a sphere whose radius is about 0.4 of its atom's shortest bond.", "A label such as O2 counts that element's sites, in the structure's order.", "The values with spin–orbit coupling rest on a further run, with no atom moved and the spins started along c. All the others leave it out. A small change in an actinide's spin doesn't show that the coupling matters little.", "Nearly all the compounds of Ra from which the hull is built are copies of like elements' compounds, so a missing competing phase is likelier than usual.", "The moments on uranium are the spins alone, without the orbital moment, which opposes the spin and is usually as large or larger. The real moments on uranium, and their order, may be quite different, or they may vanish.", "In our tests on UO₂, CeO₂ and CeF₃, the gap in r²SCAN+U was about 1 to 3 eV too narrow (against the measured gaps in Chen and Kaltsoyannis, J. Phys. Chem. C 126, 11426, 2022; Lukens et al., Chemical Science, 2023; and Itoh et al., Journal of Luminescence, 2009).", "With spin–orbit coupling a gap in r²SCAN+U is usually too narrow, so it needn't be nearer the real one than the gap without."], "caution": "Some of these results are doubtful; see the notes after them.", "structure": {"cell": {"a": 6.246, "c": 7.668}, "sites": [["Ra", "1a", 0, 0, 0], ["Ra", "2d", "1/3", "2/3", 0.3471], ["Ca", "1b", 0, 0, 0.5], ["U", "2d", "1/3", "2/3", 0.8317], ["O", "3e", 0.5, 0, 0], ["O", "6i", 0.1744, 0.8256, 0.6758]], "relaxed_in": "r²SCAN+U (U = 1 eV on uranium)", "starting_structure": "a guess, made by putting other elements into another crystal's structure, with its cell estimated from like compounds, by learned potentials and a fit to DFT's volumes"}, "values": {"magnetic_order": "antiferromagnetic", "kind_of_order_is_decided_in_this_method": true, "net_moment_μB_per_formula_unit": 0.0, "site_moments_μB": {"U": [0.89, -0.89], "O2": [0.03, -0.03]}, "with_spin_orbit": {"sizes_of_spin_moments_μB": {"U": 0.83}}, "without_it_on_the_same_k_points": {"sizes_of_spin_moments_μB": {"U": 0.89}}, "list_of_orders": [{"order": "the ground state's order (spins opposed in all of the U–U pairs at 4.43 Å and 1/3 at 6.24 Å)", "energy_meV_per_magnetic_atom": -7.2}, {"order": "spins opposed in all of the U–U pairs at 4.43 Å and none at 6.24 Å", "energy_meV_per_magnetic_atom": -7.1}, {"order": "spins opposed in 2/3 of the U–U pairs at 4.43 Å and 5/9 at 6.24 Å", "energy_meV_per_magnetic_atom": -4.8}, {"order": "spins opposed in 2/3 of the U–U pairs at 4.43 Å and 2/3 at 6.24 Å", "energy_meV_per_magnetic_atom": -4.7}, {"order": "parallel spins", "energy_meV_per_magnetic_atom": 0}]}, "ground_state": {"method": "r²SCAN+U", "program": "dft", "energy_above_hull_meV_per_atom": 0}, "notes_on_the_results": {"notes": ["By their coarse meshes of k-points, the list's energies can be several meV off.", "Spins are opposed in all of the U–U pairs at 4.43 Å and in 1/3 at 6.24 Å. The spins form alternating (001) layers, 2.6 to 5.1 Å apart. The pairs that O bridges at over 140° are U–O–U at 4.43 Å (180°), all opposed.", "This is the lowest state found from nine collinear starts. The list's distances and energies, per U, are from rougher runs with fewer k-points, on the structure relaxed from parallel spins. With the full k-points, and relaxed only where that promised a gain, this state lies 7.2 meV per U below parallel spins. Relaxing this order promised next to no gain, so its structure is the one to which the parallel start relaxed. The list leaves out further states, from −2.5 up.", "The electrons with a U may settle in several states, and this is the lowest that a search found in this cell."]}}